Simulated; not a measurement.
{"formula": "Y4GeTe3", "space_group": "Cmmm", "property": "orbital make-up of the electronic states", "method": {"name": "r²SCAN+rVV10, with Löwdin's projections of the states", "program": "our DFT code", "known_error": "In our tests on 61 crystals, our DFT code and VASP agreed within 0.05 eV on a centre and 1 point on a share nine times in ten, but another choice of orbitals often changes a share by 10 to 60% of itself, and typically moves a centre by 0.1 eV, or by 0.3 for an early metal's d and 0.7 for a metal's p."}, "notes": ["Our DFT code projects the states on free atoms' orbitals, made orthogonal by Löwdin's method, and our own script averages over energy, so counts and shares are approximate.", "A shell's centre is the mean energy of the middle 80% of its filled states, over all its element's atoms, and its marks are the means around their 10% and 90% points. Its count includes its share of the bonds, so a formally empty shell has one too.", "Energies are from the Fermi level, and states are counted down to −17 eV. A shell may have gaps between its marks, so its centre is a mean and needn't be a level. Weight in a distant band can pull a mark far out, and the centre too.", "Densities of states are of both spins, and are converged to about 5%, except beside narrow peaks and in dips. Those at the Fermi level are averaged over about 0.1 eV, so beside a steep edge they take in its tail.", "The rest of the states lies in shells that aren't named, such as most elements' outer s, or in no orbital, as between the atoms. Most metals' empty p shells aren't projected on, so their neighbours' counts and shares take in part of that weight.", "The d shell of Y is wide enough to take in part of the neighbours' states, so its weight in the filled states and at the Fermi level can be too high.", "These states are calculated without spin–orbit coupling, which would split Te 5p."], "structure": {"cell": {"a": 8.679, "b": 12.172, "c": 4.273}, "sites": [["Y", "4g", 0.276, 0, 0], ["Y", "4j", 0, 0.2659, 0.5], ["Ge", "2c", 0.5, 0, 0.5], ["Te", "2d", 0, 0, 0.5], ["Te", "4e", 0.25, 0.25, 0]], "relaxed_in": "r²SCAN+rVV10", "starting_structure": "a calculated one from the Alexandria database"}, "values": {"filled_shells": {"Y 4d": {"electrons_per_atom": 2.1, "centre_eV": null, "lower_mark_eV": null, "upper_mark_eV": -0.4}, "Ge 4s": {"electrons_per_atom": 1.4, "centre_eV": -8.58, "lower_mark_eV": -8.8, "upper_mark_eV": -7.6}, "Ge 4p": {"electrons_per_atom": 3.3, "centre_eV": -2.13, "lower_mark_eV": -3.6, "upper_mark_eV": -1.6}, "Te 5s": {"electrons_per_atom": 1.6, "centre_eV": -12.64, "lower_mark_eV": -13.1, "upper_mark_eV": -12.0}, "Te 5p": {"electrons_per_atom": 4.6, "centre_eV": -4.31, "lower_mark_eV": -5.5, "upper_mark_eV": -3.0}}, "states_at_the_fermi_level_per_eV_per_atom": 0.37, "mean_states_per_eV_per_atom_in_ranges_from_the_fermi_level": {"−1.5 to 0 eV": 0.19, "−0.3 to 0 eV": 0.36, "0 to 0.3 eV": 0.37, "0 to 1.5 eV": 0.6}, "shares_at_the_fermi_level_percent": {"Y 4d": 84, "Te 5p": 7, "Ge 4p": 3, "the rest": 6}, "states_at_the_fermi_level_per_eV_per_atom_of_its_element": {"Y 4d": 0.61, "Ge 4s": 0.005, "Ge 4p": 0.085, "Te 5s": 0.004, "Te 5p": 0.073}}, "ground_state": {"method": "r²SCAN+rVV10", "program": "our DFT code", "energy_above_hull_meV_per_atom": 4, "magnetic_order": "none"}, "notes_on_the_results": {"notes": ["Part of Y 4d lies far down, among the s bands, which pull its lower mark down to −8.6 eV, and can pull its centre too, which comes out at −3.19 eV, so neither is given as a value.", "Within 1.5 eV of the Fermi level the density of states, per eV and atom and averaged over about 0.1 eV, is highest (1.03) at the upper end of that range. Within 1.5 eV of the Fermi level it is lowest (0.059) at −1.15 eV."]}, "run_times": {"this_property": ["Our DFT code, r²SCAN+rVV10 single point with density of states (8 atoms, 200 k-points, 1,500-point k-mesh for the density of states): 25 s on 16 vCPUs (AMD EPYC)."]}}